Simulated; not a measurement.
{"formula": "Au3Zn2Al", "space_group": "Cmmm", "property": "Bader charges", "method": {"name": "r²SCAN, with Bader's analysis of the density", "program": "our DFT code", "known_error": "In our tests on over 100 crystals, our DFT code's and VASP's mean charges of an element differed by 0.01 e in the median, and by about 0.3 e at most, in perchlorates, where our DFT code's match a calculation with all the electrons."}, "notes": ["Sites are numbered by element in the order of the structure's list, and are given only where an element's atoms differ by 0.05 e or more.", "A Bader charge is not an oxidation state: in a salt it's usually smaller, and in an alloy it also counts how the atoms share the space.", "Our own script averages the atoms' charges, and gives any maximum of the density on a bond between two like atoms of a non-metal or metalloid to those atoms.", "Electrons between the atoms, as in an electride, count as an atom's unless the density has a maximum there.", "The values leave out spin–orbit coupling."], "structure": {"cell": {"a": 4.467, "b": 13.419, "c": 3.15}, "sites": [["Au", "2a", 0, 0, 0], ["Au", "4i", 0, 0.3378, 0], ["Zn", "4j", 0, 0.1707, 0.5], ["Al", "2c", 0.5, 0, 0.5]], "relaxed_in": "r²SCAN", "starting_structure": "a calculated one from the Alexandria database"}, "values": {"mean_charges_e": {"Au": -1.04, "Zn": 0.61, "Al": 1.9}, "charges_of_unlike_sites_e": {"Au1": -1.18, "Au2": -0.97}, "mean_basin_volumes_Å3": {"Au": 21.6, "Zn": 11.4, "Al": 6.6}}, "ground_state": {"method": "r²SCAN", "program": "our DFT code", "energy_above_hull_meV_per_atom": 39, "magnetic_order": "none"}, "run_times": {"this_property": ["Our DFT code, r²SCAN single point with Bader charges (6 atoms, 972 k-points): 29 s on 4 vCPUs (AMD EPYC)."]}}